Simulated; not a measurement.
{"formula": "Ca2Ga7Ge", "space_group": "P-4m2", "property": "optical response and colour of a metal", "method": {"name": "r²SCAN", "program": "dft", "known_error": "In our tests on 21 metals, its reflectance near 633 nm missed the measured one by 4 percentage points in the median, but by 19 to 28 in copper, TiN and AuAl₂, and in an earlier test by 38 in VN."}, "notes": ["The spectrum is that of independent particles, without local fields or spin–orbit coupling. The free electrons' damping isn't calculated, but taken as 0.1 eV. The transitions between bands are smeared by 0.1 eV, and their lifetimes, which would smooth peaks and dips, are left out.", "A reflectance is a flat surface's at normal incidence, and the colour is that of its mirror reflection in daylight. They and ε are means over polarisations. The film is free-standing and has that mean ε, and the sunlight is AM1.5G. The sphere is far smaller than the wavelength, and a value for a range is a mean over photon energy. The dip is the lowest clear local minimum from 390 to 750 nm, and its place is only rough.", "The lowest plasmon is taken as the first energy at which ε₁ rises through zero with an ε₂ under 2, or under 5 if that zero is sharp. The strongest peak of energy loss can lie far higher. Over 8 eV ε₁ often grazes zero, so the plasmon can be many eV wide, and another zero could have counted. Its energy hasn't been tested against measurement."], "structure": {"cell": {"a": 4.404, "c": 10.407}, "sites": [["Ca", "2g", 0, 0.5, 0.2486], ["Ga", "1a", 0, 0, 0], ["Ga", "1b", 0.5, 0.5, 0], ["Ga", "1c", 0.5, 0.5, 0.5], ["Ga", "2g", 0, 0.5, 0.6321], ["Ga", "2g", 0, 0.5, 0.867], ["Ge", "1d", 0, 0, 0.5]], "relaxed_in": "r²SCAN", "starting_structure": "a calculated one from the Alexandria database"}, "values": {"unscreened_plasma_energy_of_free_electrons_eV": 5.59, "least_unscreened_plasma_energy_over_polarisations_eV": 2.13, "polarisation_of_plasmon_and_onset": "across c", "lowest_plasmon_eV": 13.5, "interband_onset_eV": null, "reflectance_percent": {"450 nm": 62, "550 nm": 59, "633 nm": 60, "650 nm": 60}, "permittivity_at_633_nm": {"ε1": 2.2, "ε2": 28}, "dip_in_reflectance": {"wavelength_nm": 530, "reflectance_percent": 59}, "interband_ε2": {"0.5 eV": 27, "0.75 eV": 26, "1 eV": 23, "1.25 eV": 25, "1.5 eV": 25, "2 eV": 28, "3 eV": 23, "5 eV": 5.6}, "colour_CIELAB": {"L*": 82, "a*": 2, "b*": -2, "C*": 3}, "sunlight_absorbed_by_an_opaque_piece_percent": 36, "daylight_through_a_10_nm_film_percent": 15, "width_of_hyperbolic_range_eV": 0.1, "absorption_of_a_small_sphere_in_water_um2_per_um3": {"400 to 700 nm": 9.8, "700 to 1350 nm": 3.6}, "mean_interband_ε2_from_800_to_2500_nm": 25}, "ground_state": {"method": "r²SCAN", "program": "dft", "energy_above_hull_meV_per_atom": 47, "magnetic_order": "none"}, "notes_on_the_results": {"notes": ["The free electrons' plasma energy is 5.59 eV (6.7 across c and 2.1 along c). The plasmon is given for light polarised across c, where the crystal conducts best. With the transitions between bands, the lowest plasmon lies at 13.50 eV, where that polarisation's ε₁ rises through zero and ε₂, with the free electrons' part, is 0.13.", "Up to 8 eV, the mean ε₂ of the transitions between bands has a local peak of 28 at 2.0 eV. For light polarised across c, the ε₂ of the transitions between bands is already over 1 at 0.3 eV, the lowest energy that is looked at, so no onset is given. A clear window, in which it stays under 1 just above the plasmon, is looked for only where the plasmon lies under 5 eV.", "At 633 nm, by axis, ε is −4.7 + 24i across c and 16 + 38i along c.", "The absorption of a small sphere of it in water has no strong, clear peak between 0.5 and 5 eV, but rises to 70 μm² per μm³ by 5 eV. The sphere's plasmon needs ε₁ near −3.5 and a small ε₂.", "From 0.82 eV to 0.92 eV the crystal is hyperbolic: ε₁ is negative for one polarisation and positive for another, and in both larger in size than ε₂. The loss matters least at 0.88 eV, where ε is −39 + 31i across c and 16 + 13i along c. Its lower end is set by the positive ε₁, and just beyond it ε is 14 + 15i along c. Its upper end is set by the negative ε₁, and just beyond it ε is −30 + 30i across c."]}, "run_times": {"this_property": ["r²SCAN single point with independent-particle optics (10 atoms, 294 k-points, 147-point k-mesh for the optics, 133 bands, k·p interpolation between the k-points): 90 s on 4 vCPUs (AMD EPYC)."]}}